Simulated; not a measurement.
{"formula": "CsScS2", "space_group": "R-3m", "property": "refractive index and optical absorption", "method": {"name": "r²SCAN+rVV10 by independent particles, moved to HSE06's gap, without excitons, local fields, phonons or spin–orbit coupling", "program": "dft", "known_error": "In our tests on 54 crystals with direct gaps over 1.2 eV, it missed the refractive index measured below the gap by 3% on average, while Abbe numbers were about a quarter too high, and absorption near the edge was often only half the measured."}, "notes": ["The onsets share the error of HSE06's gap. In our tests on 150 semiconductors to which it gave 1 to 4 eV, HSE06 missed the measured gap by 0.3 eV on average, and was up to about 1 eV too narrow in ionic ones.", "Coordinates of k are in the reciprocal axes of the conventional cell.", "The remaining notes are on the crystal's structure and ground state.", "The gap in r²SCAN+rVV10 is typically 20 to 30% too narrow, by our tests."], "structure": {"cell": {"a": 3.854, "c": 23.783}, "sites": [["Cs", "3a", 0, 0, 0], ["Sc", "3b", 0, 0, 0.5], ["S", "6c", 0, 0, 0.2249]], "relaxed_in": "r²SCAN+rVV10", "starting_structure": "a calculated one from the Alexandria database"}, "values": {"refractive_index_at_long_wavelengths": 2.3, "electronic_permittivity": 5.28, "refractive_index_at_589_nm": 2.43, "refractive_index_at_589_nm_by_polarisation": {"across c": 2.47, "along c": 2.35}, "birefringence_at_long_wavelengths": 0.084, "birefringence_at_589_nm": 0.115, "abbe_number": 12, "onset_of_direct_absorption_at_1_per_μm_eV": 3.45, "onset_above_band_gap_eV": 0.87, "onset_of_direct_absorption_at_10_per_μm_eV": 3.62, "direct_absorption_at_589_nm_per_μm": 0, "efficiency_of_an_ideal_solar_cell_0.5_μm_thick_by_direct_absorption_percent": 1.0}, "ground_state": {"method": "r²SCAN+rVV10", "program": "dft", "energy_above_hull_meV_per_atom": 0, "magnetic_order": "none"}, "notes_on_the_results": {"notes": ["Every transition is moved up by 0.73 eV, which makes the least direct gap 3.45 eV, as in HSE06. The band gap in HSE06 is 2.58 eV, and without phonons nothing is absorbed between the two.", "The transition across r²SCAN+rVV10's least direct gap, at a point near k = (0.3, 0, 1.25), is weak: its Kane energy 2|p|²/m is 0.65 eV, as a mean over polarisations (0.34 across c and 1.3 along c). The first transition at that point whose mean Kane energy is 1 eV or more lies 0.37 eV higher.", "The polarisations' onsets lie close together: their spread, from where one reaches 1 per μm to where all do, is 0.02 eV.", "Up to 10 eV, the mean ε₂, smoothed by 0.1 eV, has peaks of 6.7 at 3.9 eV, 8.3 at 5.7 eV and 5.4 at 8.2 eV.", "Sunlight (AM1.5G) offers 5.2 mA/cm² above the band gap of 2.58 eV, of which a film 500 nm thick on a mirror, with no reflection at its front, absorbs 0.5 by direct transitions. With only the radiative loss of a perfect absorber with that gap, a film's efficiency would be 1.0%. With so indirect a gap a real film also absorbs with a phonon's help, as silicon does, and could be far more efficient."]}, "run_times": {"this_property": ["HSE06 single point with band energies (4 atoms, 100 k-points, bands at 3 k-points): 7 s on 16 vCPUs (Intel Xeon).", "r²SCAN+rVV10 single point with independent-particle optics (4 atoms, 200 k-points, 41 bands, k·p interpolation between the k-points): 11 s on 4 vCPUs (AMD EPYC).", "r²SCAN+rVV10 single point with independent-particle optics (4 atoms, 200 k-points, 1 k-point for the optics, 14 empty bands): 5 s on 4 vCPUs (AMD EPYC).", "Together these used 2.9 vCPU-minutes."]}}